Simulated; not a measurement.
{"material": "amorphous SiO₂/largely crystalline HfO₂ with an oxide layer of 75% Ta and 25% In", "family": "dipole layers between amorphous silica and largely crystalline hafnia", "design": {"dopant": "In", "codopant": "Ta", "share": 75}, "added_cations_1e14_per_cm2": {"In": 1.81, "Ta": 5.44}, "method": "Learned potentials made this structure. NEP89 quenched the two films, and PET-MAD relaxed them, and then, with every mass set to 25 u, melted the middle of the stack at 5000 K, held it at 3200 K for 4.5 ps, cooled it to 1400 K in 9 ps and then to 100 K, and relaxed it. r²SCAN at 500 eV (PAW, Γ point, dipole correction) then relaxed it for up to 12 steps, towards 0.12 eV/Å. Atoms tagged 0 stayed where the potentials put them, and those tagged 2 moved as one body. The undoped stacks' and crystalline oxides' values were calculated beforehand in the DFT code, with the same PAW files. A threshold shift is the vacuum step of a blank, which is the same stack with a layer of HfO₂, less this stack's.", "check_against_measurements": "This method missed its check: for six elements, differences between mean shifts were 0.32 V off, where 0.25 was allowed and predicting no change gives 0.44. That supports a large change's direction, and not its size. The other quantities are unchecked. No measured shift was compared for In.", "limits": "There is no silicon channel, gate metal or fixed charge, and the layer was put at the interface by hand. The potentials have no explicit long-range electrostatics. PET-MAD's energies favour large dipoles more than r²SCAN's do, so it probably exaggerates differences between layers. The slab's free faces can set its gap. The melt's height is fixed by an assumed volume for each oxide, which the added thickness mostly repeats.", "note": "This is one small glass. Its step scatters from glass to glass by 0.6 to 1.2 V, depending on the layer, so only the mean of many is a prediction. A state's shares are as the DFT code divides it among the atoms, and another division would give other shares.", "zero_of_the_shifts": "The blank only adds HfO₂ to HfO₂, which should shift nothing, yet its vacuum step lies 0.26 ± 0.05 V from that of the stack with no layer, for an unknown cause. So the zero of these shifts is unsure by about that much, and those from the blank were mostly more negative than the measured ones. This layer's mean shift is negative from the blank and positive from the stack with no layer, so the calculation doesn't show which way it moves a threshold.", "threshold_shift_of_all_cells_V": {"mean": -0.148, "standard_error": 0.063, "cells": 125, "mean_from_the_stack_with_no_layer": 0.108}, "r2SCAN": {"vacuum_step_hafnia_less_silica_eV": -0.794, "slab_gap_eV": 3.058, "highest_filled_state_shares": {"O": 0.94, "Si": 0.0, "Hf": 0.05, "In": 0.0, "Ta": 0.0}, "lowest_empty_state_shares": {"O": 0.43, "Si": 0.02, "Hf": 0.07, "In": 0.23, "Ta": 0.24}, "threshold_shift_V": -1.047, "largest_force_left_eV_per_angstrom": 0.072, "dopants": {"In": {"effective_coordination_number": 4.23, "oxygen_bond_angstrom": 2.094, "share_of_its_oxygens_on_Si": 0.33, "share_of_its_oxygens_on_Hf": 0.44}, "Ta": {"effective_coordination_number": 4.93, "oxygen_bond_angstrom": 1.926, "share_of_its_oxygens_on_Si": 0.24, "share_of_its_oxygens_on_Hf": 0.48}}, "Si_O_Si_bridges": 43, "oxygens_on_one_Si": 10, "O_O_bonds": 0}, "structure_from_the_learned_potentials": {"cell_angstrom": [10.5, 10.5, 30.0], "elements": "O Si O Si O O Si Si O Si O Si O O O O Si O O O O Si Si O O O Si O O O O O Si O O O O Si O O O O Si O O Si Si Si O O O Si O O Si O O O O O O Si Si O O O O O Si Si Si Si O Hf O O Hf O O O Hf Hf O O O Hf O Hf O Hf O O Hf O O O O Hf O O O O O Hf Hf O O Hf Hf O O Hf Hf O Hf O O Hf O O O O O O O O Hf O Hf O Hf O O O O O O Hf O O O Hf Hf Hf In O Ta Ta Ta O O O O O O O In O O O O O O O O Ta O Ta Ta O", "tags": "00111000011111000101011110011001010101110110101111110011011000000000001111222222211212111121222212111111212122222222212111122221112212121111211111111111111111111111111111", "positions_angstrom": [[10.264, 2.8, 5.592], [2.263, 7.018, 7.137], [5.302, 5.32, 12.498], [6.205, 10.028, 15.584], [4.191, 6.584, 10.624], [3.798, 2.827, 8.382], [10.419, 5.594, 7.632], [8.931, 3.667, 6.101], [3.517, 6.931, 6.134], [5.34, 6.501, 13.615], [5.557, 1.738, 10.09], [4.124, 2.451, 9.916], [8.846, 2.903, 10.069], [3.494, 9.108, 10.15], [2.628, 7.058, 8.717], [5.298, 7.05, 7.958], [6.586, 6.3, 8.55], [5.716, 10.266, 14.036], [7.691, 7.498, 8.615], [8.833, 6.388, 10.649], [1.378, 5.684, 6.954], [9.011, 2.818, 13.299], [5.11, 9.563, 12.726], [10.163, 0.893, 10.404], [1.362, 9.882, 11.234], [4.754, 1.205, 6.44], [3.985, 2.627, 6.777], [5.846, 9.867, 11.28], [3.6, 10.158, 12.533], [5.816, 10.239, 8.411], [1.142, 0.468, 6.222], [4.378, 6.121, 14.841], [9.658, 3.0, 8.662], [7.749, 0.461, 9.989], [2.437, 2.69, 6.229], [8.074, 4.236, 13.061], [10.167, 6.987, 8.409], [7.622, 4.994, 14.454], [4.204, 3.875, 10.675], [5.026, 9.562, 16.637], [7.506, 3.908, 5.315], [1.898, 7.316, 11.347], [6.163, 0.243, 9.93], [3.308, 9.922, 7.532], [8.355, 1.633, 12.358], [5.055, 7.336, 6.37], [0.272, 9.968, 10.04], [9.072, 7.443, 9.498], [6.309, 5.493, 9.951], [6.469, 4.071, 15.174], [9.628, 8.834, 10.114], [5.022, 5.261, 10.914], [1.452, 8.335, 6.629], [1.031, 9.946, 8.629], [3.028, 7.55, 10.185], [3.068, 1.321, 10.47], [5.306, 8.948, 6.147], [0.424, 9.226, 13.668], [5.594, 7.902, 19.102], [5.923, 6.235, 5.505], [10.247, 4.506, 8.814], [1.723, 9.815, 7.207], [6.281, 4.722, 6.076], [6.855, 5.044, 7.565], [4.933, 3.802, 6.148], [8.547, 2.899, 7.484], [9.44, 5.187, 6.411], [0.447, 2.175, 8.077], [0.943, 2.064, 6.508], [4.836, 10.209, 7.105], [2.906, 10.319, 11.085], [8.717, 1.441, 10.802], [8.347, 8.03, 17.893], [8.623, 1.732, 16.658], [0.673, 6.454, 24.622], [0.668, 8.896, 24.683], [9.422, 2.508, 24.261], [2.418, 6.503, 22.663], [4.168, 6.453, 24.62], [2.419, 1.256, 22.679], [2.418, 7.749, 24.252], [1.041, 9.162, 19.424], [0.84, 0.492, 20.73], [9.419, 9.228, 22.87], [4.162, 0.119, 21.104], [5.921, 2.508, 24.261], [4.338, 2.643, 20.554], [5.887, 1.225, 20.579], [6.91, 0.846, 16.14], [2.192, 6.617, 20.575], [5.916, 6.507, 22.662], [3.158, 7.892, 17.238], [0.672, 5.091, 23.145], [2.419, 3.974, 22.864], [7.67, 8.896, 24.685], [0.67, 3.653, 24.68], [7.532, 10.476, 21.041], [9.419, 7.752, 24.254], [7.506, 2.424, 20.565], [3.047, 8.312, 19.79], [7.707, 7.721, 20.563], [6.086, 4.838, 19.189], [10.034, 7.876, 15.877], [9.692, 6.929, 20.526], [4.17, 10.343, 23.161], [9.511, 5.359, 18.869], [9.422, 6.504, 22.666], [8.15, 4.002, 19.521], [7.671, 10.344, 23.164], [5.921, 3.979, 22.866], [7.671, 1.211, 24.638], [2.42, 2.506, 24.261], [0.67, 10.343, 23.162], [9.423, 3.974, 22.862], [7.673, 5.09, 23.143], [0.673, 1.209, 24.638], [4.168, 8.894, 24.682], [9.283, 1.084, 20.371], [4.171, 1.208, 24.637], [4.172, 5.6, 20.874], [2.284, 5.127, 19.176], [6.799, 6.154, 16.947], [5.769, 10.416, 19.026], [5.921, 9.232, 22.874], [7.673, 3.653, 24.676], [5.92, 1.26, 22.679], [5.919, 7.75, 24.252], [8.473, 0.721, 18.53], [7.593, 9.27, 19.218], [9.907, 2.916, 19.715], [4.169, 5.09, 23.144], [2.419, 9.229, 22.87], [7.762, 5.294, 21.042], [9.42, 1.255, 22.68], [9.546, 9.404, 19.909], [7.668, 6.456, 24.616], [2.256, 2.667, 18.886], [2.7, 1.342, 20.504], [0.556, 5.418, 21.089], [4.962, 2.997, 17.737], [4.169, 3.651, 24.677], [3.997, 4.089, 19.146], [0.631, 4.255, 18.307], [6.094, 6.445, 20.496], [1.753, 1.286, 17.28], [0.683, 7.242, 19.049], [4.285, 9.111, 18.379], [6.068, 4.403, 16.999], [1.147, 7.625, 13.1], [0.625, 9.872, 17.606], [10.366, 3.296, 12.543], [7.227, 8.744, 15.472], [0.76, 8.054, 21.283], [1.95, 0.231, 15.562], [7.705, 3.439, 17.582], [2.124, 7.234, 14.616], [9.684, 4.983, 11.688], [8.901, 2.627, 14.852], [5.036, 7.96, 12.982], [0.118, 2.615, 17.163], [8.788, 5.542, 15.408], [2.912, 0.087, 18.782], [4.247, 5.317, 17.303], [9.497, 0.221, 15.633], [1.552, 5.236, 16.678], [0.389, 9.608, 15.625], [10.347, 6.399, 13.063], [8.223, 7.312, 16.185], [2.984, 6.343, 16.219], [6.908, 6.434, 14.084]]}, "structure_after_r2SCAN": {"cell_angstrom": [10.5, 10.5, 30.0], "elements": "O Si O Si O O Si Si O Si O Si O O O O Si O O O O Si Si O O O Si O O O O O Si O O O O Si O O O O Si O O Si Si Si O O O Si O O Si O O O O O O Si Si O O O O O Si Si Si Si O Hf O O Hf O O O Hf Hf O O O Hf O Hf O Hf O O Hf O O O O Hf O O O O O Hf Hf O O Hf Hf O O Hf Hf O Hf O O Hf O O O O O O O O Hf O Hf O Hf O O O O O O Hf O O O Hf Hf Hf In O Ta Ta Ta O O O O O O O In O O O O O O O O Ta O Ta Ta O", "tags": "00111000011111000101011110011001010101110110101111110011011000000000001111222222211212111121222212111111212122222222212111122221112212121111211111111111111111111111111111", "positions_angstrom": [[10.264, 2.8, 5.592], [2.263, 7.018, 7.137], [5.415, 5.322, 12.488], [6.486, 10.044, 15.496], [4.208, 6.547, 10.628], [3.798, 2.827, 8.382], [10.419, 5.594, 7.632], [8.931, 3.667, 6.101], [3.517, 6.931, 6.134], [5.587, 6.523, 13.569], [5.65, 1.792, 10.016], [4.186, 2.453, 9.909], [8.852, 2.891, 10.061], [3.55, 9.079, 10.146], [2.628, 7.058, 8.717], [5.298, 7.05, 7.958], [6.586, 6.3, 8.55], [5.868, 10.296, 13.995], [7.691, 7.498, 8.615], [8.852, 6.379, 10.643], [1.378, 5.684, 6.954], [9.214, 2.807, 13.228], [5.225, 9.577, 12.711], [10.214, 0.894, 10.394], [1.431, 9.903, 11.214], [4.754, 1.205, 6.44], [3.985, 2.627, 6.777], [5.89, 9.927, 11.247], [3.683, 10.095, 12.544], [5.816, 10.239, 8.411], [1.142, 0.468, 6.222], [4.722, 6.182, 14.871], [9.658, 3.0, 8.662], [7.806, 0.459, 9.958], [2.437, 2.69, 6.229], [8.276, 4.217, 12.99], [10.167, 6.987, 8.409], [7.879, 5.011, 14.376], [4.247, 3.863, 10.693], [5.353, 9.558, 16.584], [7.506, 3.908, 5.315], [1.925, 7.305, 11.325], [6.217, 0.279, 9.898], [3.308, 9.922, 7.532], [8.469, 1.613, 12.362], [5.055, 7.336, 6.37], [0.314, 9.959, 10.055], [9.078, 7.45, 9.503], [6.332, 5.488, 9.941], [6.74, 4.094, 15.118], [9.661, 8.831, 10.122], [5.07, 5.248, 10.924], [1.452, 8.335, 6.629], [1.031, 9.946, 8.629], [3.064, 7.532, 10.182], [3.187, 1.291, 10.488], [5.306, 8.948, 6.147], [0.729, 9.181, 13.627], [5.922, 7.898, 19.064], [5.923, 6.235, 5.505], [10.247, 4.506, 8.814], [1.723, 9.815, 7.207], [6.281, 4.722, 6.076], [6.855, 5.044, 7.565], [4.933, 3.802, 6.148], [8.547, 2.899, 7.484], [9.44, 5.187, 6.411], [0.447, 2.175, 8.077], [0.943, 2.064, 6.508], [4.836, 10.209, 7.105], [2.984, 10.291, 11.098], [8.77, 1.428, 10.795], [8.654, 8.11, 17.75], [8.928, 1.751, 16.599], [1.049, 6.464, 24.561], [1.043, 8.906, 24.622], [9.798, 2.518, 24.2], [2.794, 6.513, 22.602], [4.544, 6.463, 24.559], [2.795, 1.266, 22.618], [2.794, 7.759, 24.191], [1.379, 9.151, 19.362], [1.216, 0.49, 20.692], [9.795, 9.238, 22.809], [4.531, 0.118, 21.036], [6.297, 2.518, 24.2], [4.704, 2.643, 20.498], [6.257, 1.231, 20.526], [7.227, 0.851, 16.038], [2.563, 6.627, 20.519], [6.292, 6.517, 22.601], [3.456, 7.914, 17.18], [1.048, 5.101, 23.084], [2.795, 3.984, 22.803], [8.046, 8.906, 24.624], [1.046, 3.663, 24.619], [7.89, 10.478, 20.978], [9.795, 7.762, 24.192], [7.865, 2.433, 20.514], [3.393, 8.321, 19.736], [8.099, 7.716, 20.439], [6.465, 4.859, 19.13], [10.333, 7.878, 15.745], [10.054, 6.86, 20.466], [4.545, 10.353, 23.1], [9.86, 5.353, 18.814], [9.798, 6.514, 22.605], [8.497, 3.995, 19.453], [8.047, 10.354, 23.102], [6.297, 3.989, 22.805], [8.047, 1.221, 24.577], [2.796, 2.516, 24.2], [1.045, 10.353, 23.101], [9.799, 3.984, 22.801], [8.049, 5.1, 23.082], [1.049, 1.219, 24.577], [4.544, 8.904, 24.62], [9.651, 1.084, 20.318], [4.547, 1.218, 24.576], [4.549, 5.615, 20.813], [2.64, 5.118, 19.148], [7.1, 6.209, 16.866], [6.115, 10.422, 18.966], [6.297, 9.242, 22.813], [8.049, 3.663, 24.615], [6.296, 1.27, 22.618], [6.295, 7.76, 24.191], [8.792, 0.765, 18.463], [7.958, 9.301, 19.134], [10.266, 2.916, 19.668], [4.545, 5.1, 23.084], [2.794, 9.239, 22.809], [8.15, 5.302, 20.978], [9.796, 1.265, 22.619], [9.904, 9.486, 19.813], [8.044, 6.466, 24.555], [2.61, 2.664, 18.835], [3.067, 1.338, 20.45], [0.931, 5.387, 21.026], [5.301, 3.023, 17.681], [4.545, 3.661, 24.616], [4.357, 4.105, 19.112], [0.99, 4.221, 18.292], [6.475, 6.456, 20.436], [2.107, 1.29, 17.208], [1.034, 7.234, 18.988], [4.639, 9.12, 18.332], [6.395, 4.434, 16.948], [1.295, 7.504, 13.135], [0.969, 9.846, 17.53], [10.53, 3.259, 12.388], [7.504, 8.765, 15.312], [1.102, 8.039, 21.206], [2.261, 0.243, 15.47], [8.043, 3.475, 17.506], [2.385, 7.066, 14.56], [9.83, 4.982, 11.596], [9.191, 2.655, 14.788], [5.252, 7.971, 12.929], [0.449, 2.594, 17.124], [9.052, 5.558, 15.316], [3.26, 0.094, 18.71], [4.586, 5.349, 17.301], [9.824, 0.256, 15.568], [1.901, 5.182, 16.662], [0.704, 9.632, 15.572], [10.435, 6.336, 13.046], [8.504, 7.347, 16.066], [3.299, 6.335, 16.207], [7.176, 6.437, 13.941]]}, "run_times": ["melt and quench of 2 cells with the learned potential PET-MAD, 64 runs (170 atoms): 2,376 to 5,275 s each on 4 vCPUs (AMD EPYC, Intel Xeon).", "r²SCAN relaxation, 128 runs (170 atoms): 103 to 959 s each on 16 vCPUs (AMD EPYC, Intel Xeon).", "HSE06 single point, 4 runs (170 atoms): 453 to 756 s each on 16 vCPUs (AMD EPYC, Intel Xeon)."]}